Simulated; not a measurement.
{"formula": "Ca2Pb3(AsO4)3Cl", "space_group": "P6_3/m", "property": "band gap", "method": {"name": "HSE06, without phonons or spin–orbit coupling, but for the values that name the coupling", "program": "dft", "known_error": "In our tests on ten halides of Tl or Pb, HSE06 without spin–orbit coupling missed the measured gap by 0.3 eV on average, either way."}, "notes": ["HSE06's band edges were sought on its k-mesh, at points where the ground state's bands lie at or near their edges, and where its own levels pointed to a narrower gap. So a place that symmetry doesn't fix is usually taken from those bands, and is only rough.", "The change that spin–orbit coupling makes to the gap is from HSE06 made self-consistent with it.", "HSE06's band edges weren't searched for again with the coupling, so its gap with that may really be narrower.", "In our tests on five halides of Tl or Pb, HSE06's gap with the coupling was 0.4 to 1.0 eV narrower than the measured one.", "Coordinates of k are in the reciprocal axes of the conventional cell."], "caution": "The crystal's structure or ground state is in some doubt; see the notes after the results.", "values": {"band_gap_eV": 4.71, "gap_type": "indirect", "valence_top_at": "near k = (0, 0, 0.33)", "conduction_bottom_at": "M", "least_direct_gap_eV": 4.87, "least_direct_gap_at": "M", "band_gap_with_spin_orbit_eV": 4.28, "least_direct_gap_with_spin_orbit_eV": 4.4}, "structure": {"cell": {"a": 10.224, "c": 7.109}, "sites": [["Ca", "4f", "1/3", "2/3", 0.0067], ["Pb", "6h", 0.2612, 0.0238, 0.25], ["As", "6h", 0.4232, 0.392, 0.25], ["O", "6h", 0.1525, 0.6293, 0.25], ["O", "6h", 0.5298, 0.1455, 0.25], ["O", "12i", 0.0889, 0.3655, 0.5603], ["Cl", "2b", 0, 0, 0]], "relaxed_in": "r²SCAN", "starting_structure": "a calculated one from the Materials Project"}, "ground_state": {"method": "r²SCAN", "program": "dft", "energy_above_hull_meV_per_atom": 0, "band_gap_eV": 4.0, "band_gap_with_spin_orbit_eV": 3.58, "magnetic_order": "none"}, "notes_on_the_results": {"notes": ["The remaining notes are on the crystal's structure and ground state.", "The ground state's band edges weren't searched for again with spin–orbit coupling, so its gap with that may be too wide."]}, "run_times": {"this_property": ["HSE06 single point with band energies (42 atoms, 12 k-points, bands at 4 k-points): 68 s on 16 vCPUs (AMD EPYC).", "HSE06 single point (42 atoms, 12 k-points): 37 s on 16 vCPUs (AMD EPYC).", "HSE06+SOC single point (42 atoms, 12 k-points): 3.1 min on 32 vCPUs (AMD EPYC).", "Together these used 2.1 vCPU-hours."]}}